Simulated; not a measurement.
{"property": "binding of a point defect to a dislocation", "host": "SiC", "host_structure": "4H", "dislocation": "basal 90° Shockley partial", "burgers_vector": "1/3⟨1-100⟩, 1.78 Å long", "line": "⟨11-20⟩", "glide_plane": "(0001)", "core": "C core", "form": "glide set, with the double-period reconstruction", "defect": "interstitial Li", "series": ["Interstitials at the basal 90° Shockley partial (C core; double period) in 4H-SiC, by defect", "Interstitial Li at the dislocations of 4H-SiC, by dislocation"], "definition": "The defect's energy in the perfect crystal less that at its best place found at the core, each over the same cell without it, so that a positive value means attraction. The defect is defined by the atoms added and removed, and may take any shape. The main value has the Fermi level at the middle of each method's own gap, and on each side the charge that HSE06 makes stable there, among those found. The cores' own bands keep their filling.", "cell": "A periodic cell of 896 atoms, 12.3 Å long along the line, has two straight dislocations of opposite sign, joined by a ribbon of single Shockley stacking fault. Each lies 19 Å from the nearest other, and the cell was strained to cancel its mean stress, except along the line. The two cores are chemically unlike. One dislocation takes the defect.", "method": "Plane-wave PAW DFT in our DFT code, at 0 K, with no vibrations or spin–orbit coupling. Every run has a cutoff of 330 eV (the middle of its fade, and below the program's default for many elements) and Gaussian smearing of 0.01 eV. r²SCAN relaxed the structures, at its own lattice. The values in HSE06 and a dielectric-dependent r²SCAN hybrid (15.1% exact exchange, which is 1/ε∞ in r²SCAN) are single points on those. Each supercell's energy follows our DFT code's search for lower electronic states, magnetic ones included. The reference is a perfect supercell of 896 atoms with the same length along the line. Forces are under 0.02 eV/Å, at the k-point (¼, ¼, ¼). Charged cells have Kumagai and Oba's correction, with r²SCAN's static permittivity (a mean of 10.0), and the two cells are aligned by the potential at the atoms farthest from the cores. A charge counts only where our own test finds its carriers bound to the defect, and not spread through the cell or along a core. A carrier that only a hybrid's own relaxation would trap is missed.", "search": "At the core the learned potential PET-MAD made 96 relaxations, from unlike hollows and other places and from random leaps. At each charge of the main search another learned potential relaxed 76 starts. In 128 more in all, the interstitial had changed places with a near atom. DFT relaxed 24 structures: the lowest of those, and at other charges its own lowest and some with a bond opened. The perfect crystal was searched likewise, with 6 in DFT.", "known_errors": "This kind of calculation missed its small check against measurements. In Si, r²SCAN binds neutral O 44% and neutral B 90% more strongly than measured, and neutral Au 53% more weakly, though measurements average over sites. A weaker check of sites, mostly against images of nitride alloys, passed with 9 of 10: in eight cases in GaN, AlN and diamond (four from one experiment) r²SCAN puts the solute on the observed side of the core, as its size alone would, and in GaN it picks the dislocation that gathers more Al, but not the one that gathers more Mg. Binding energies in other hosts, and the charge levels, are unchecked. In 15 repeats, a cell with 1.8 times the atoms changed r²SCAN's binding by 0.025 eV (3%) on average, and by up to 0.08 eV (20%) for a charged dopant in GaAs. In 5, a longer line changed it by 0.016 eV (1%) on average. In 29 random cases, two searches from different seeds, one twice as wide and neither with exchanges of atoms, gave main values within 0.05 eV in 25. For a vacancy and an interstitial in SiC they differed by 0.6 and 0.7 eV (19 and 66%). In 6 cases the energy at some charge differed by over 0.1 eV, so the other charges and the levels are less sure. On 67 bindings in 14 semiconductors, r²SCAN in VASP differed by 0.024 eV (2%) on average, and at most by 0.18 eV (43%), for Cu in InP. That leaves out five in which VASP ended in another spin state, and those in which it gave no value. In 58 tests of r²SCAN, PBEsol and RPBE on small cells, these settings gave forces within 0.5% of those at 600 eV with the default cores.", "charge": {"at_the_core": 1, "in_the_perfect_crystal": 1}, "binding_energy_eV": {"r²SCAN": 0.87, "HSE06": 0.86, "dielectric-dependent r²SCAN hybrid": 0.88}, "agreement": "All find attraction. They span 0.02 eV, or 2% of their mean size.", "by_charge": {"+3": {"r²SCAN at the core": "leaves holes in a band", "r²SCAN in the perfect crystal": "leaves holes in a band"}, "+1": {"r²SCAN at the core": "5 C + 2 Si at 1.90–2.32 Å, 0.0 μB", "r²SCAN in the perfect crystal": "4 C + 6 Si at 1.89–2.27 Å, 0.0 μB", "binding_eV": {"r²SCAN": 0.87, "HSE06": 0.86}}, "0": {"r²SCAN at the core": "6 C + 4 Si at 2.06–2.48 Å, 1.0 μB", "r²SCAN in the perfect crystal": "leaves electrons in a band"}, "−1": {"r²SCAN at the core": "4 C + 2 Si at 1.85–2.27 Å, 0.0 μB", "r²SCAN in the perfect crystal": "leaves electrons in a band"}, "−2": {"r²SCAN at the core": "4 C + 2 Si at 1.83–2.20 Å, 1.0 μB, but not stable while the clean core is neutral, so the core itself may hold these carriers", "r²SCAN in the perfect crystal": "not calculated"}, "−3": {"r²SCAN at the core": "4 C + 2 Si at 1.79–2.19 Å, 0.0 μB, but not stable while the clean core is neutral, so the core itself may hold these carriers", "r²SCAN in the perfect crystal": "not calculated"}}, "charge_levels": {"about": "Transitions between the charges that count, in eV above the perfect crystal's valence edge, so with no shallow, hydrogen-like ones. HSE06 has only the charges that r²SCAN makes stable in or near its gap, at the core or in the crystal. The core's are given only within the window in which the clean core stays neutral, as judged by the clean array's bands and by opening a bond to trap two carriers.", "r²SCAN": {"crystal's_gap": 2.61, "in_the_perfect_crystal": "none found", "window": [0.48, 2.4], "at_the_core": {"+1/−1": 2.09}, "binding_eV_with_the_Fermi_level_at_the_window's_ends": [0.87, 1.5]}, "HSE06": {"crystal's_gap": 3.14, "in_the_perfect_crystal": "none found", "window": [0.49, 2.91], "at_the_core": {"+1/−1": 2.6}, "binding_eV_with_the_Fermi_level_at_the_window's_ends": [0.86, 1.47]}}, "by_place": {"about": "r²SCAN's binding at each unlike place that it relaxed, with the charge +1 there and in the perfect crystal.", "columns": ["x from the core's middle (Å)", "y", "the clean site's volume (% over the crystal's)", "nearest atoms", "binding (eV)"], "rows": [[-1.7, 1.7, 4.3, "5 C + 2 Si at 1.90–2.32 Å", 0.87], [0.9, 1.6, 5.8, "4 C + 6 Si at 2.00–2.48 Å", 0.53], [1.2, -0.4, -1.7, "5 C + 3 Si at 1.93–2.39 Å", 0.31], [1.0, 1.7, 4.3, "5 C + 2 Si at 1.88–2.33 Å", 0.27]]}, "structures_in_r²SCAN": {"about": "Of the main states. Atoms are given in Å from the guest, with z along the line, and at the core y normal to (0001). The crystal's nearest neighbours are 1.89 Å apart. An interstitial's clean site is the six nearest atoms of the clean cell. A Löwdin charge depends on its basis, and suits only a comparison of the two places.", "clean_core": {"period_ang": 6.16, "in_6.16_ang_of_line": {"rings_of_3_4_5_or_7_atoms": {"5": 4, "7": 8}, "atoms_without_their_four_usual_neighbours": {"C bonded to 1 C and 3 Si": 4}}, "shortest_and_longest_bonds_ang": {"Si–C": [1.82, 2.0], "C–C": [1.68, 1.69]}, "least_and_greatest_bond_angle_deg": [92, 136]}, "at_the_core": {"ang_from_the_core's_middle": 2.4, "side": "away from the extra half-plane (stretched)", "clean_site's_Voronoi_volume_percent_over_the_crystal's": 4.3, "electron's_potential_energy_at_the_clean_site_over_the_far_atoms'_eV": -0.3, "nearest_atoms": "5 C + 2 Si at 1.90–2.32 Å", "host_atoms_that_moved_over_0.3_bonds": 0, "Lowdin_charge_e": 0.78, "moment_added_to_the_cell_muB": 0.0, "charge_correction_eV": 0.07, "atoms": ["Li 0.00 0.00 0.00", "C -0.50 -1.83 0.17", "C 1.78 0.85 -0.18", "C -1.11 0.86 1.47", "C -1.09 0.85 -1.55", "C 1.07 -1.79 0.86", "Si 0.79 1.55 1.46", "Si -1.35 -1.08 -1.54", "Si 0.79 1.50 -1.70", "Si -1.47 -1.07 1.59", "Si 2.25 -1.09 -0.41", "Si -2.04 1.55 -0.05", "Si 1.14 -1.05 2.71"]}, "in_the_perfect_crystal": {"nearest_atoms": "4 C + 6 Si at 1.89–2.27 Å", "host_atoms_that_moved_over_0.3_bonds": 0, "Lowdin_charge_e": 0.79, "moment_added_to_the_cell_muB": 0.0, "charge_correction_eV": 0.07, "atoms": ["Li 0.00 0.00 0.00", "C -0.89 0.63 1.54", "C 0.00 -1.89 0.00", "C -0.89 0.63 -1.54", "C 1.78 0.63 0.00", "Si 0.92 1.31 1.60", "Si 0.92 1.31 -1.60", "Si -0.92 -1.31 1.60", "Si -0.92 -1.31 -1.60", "Si -1.85 1.31 0.00", "Si 1.85 -1.31 0.00"]}}, "run_times": ["r²SCAN relaxation of the host alone in the dipole's cell, with a search for lower electronic states, in our DFT code (896 atoms): 516 s on 32 vCPUs (AMD EPYC).", "a search of a defect's sites and shapes, with the learned potential PET-MAD, 2 runs (896 atoms): 393 to 590 s each on 16 vCPUs (AMD EPYC).", "r²SCAN relaxation of the defect in the dipole's cell, with a search for lower electronic states, in our DFT code, 24 runs (897 atoms): 32 to 111 s each on one H100.", "relaxations with a learned potential, and not DFT, 13 runs (897 atoms): 10 to 37 s each on one shared H100.", "r²SCAN relaxation of the host after the guest has left, in the dipole's cell, with a search for lower electronic states, in our DFT code, 4 runs (896 atoms): 33 to 39 s each on one H100.", "HSE06 single point of the defect in the dipole's cell, with a search for lower electronic states, in our DFT code, 3 runs (897 atoms): 63 to 75 s each on one H100.", "HSE06 single point of the host alone in the dipole's cell, with a search for lower electronic states, in our DFT code (896 atoms): 58 s on one H200.", "r²SCAN relaxation of carriers that the clean core traps, in the dipole's cell, with a search for lower electronic states, in our DFT code, 2 runs (896 atoms): 707 to 1,144 s each on 32 vCPUs (AMD EPYC).", "HSE06 single point of carriers that the clean core traps, in the dipole's cell, with a search for lower electronic states, in our DFT code (896 atoms): 91 s on one H200.", "dielectric-dependent r²SCAN hybrid single point of the defect in the dipole's cell, with a search for lower electronic states, in our DFT code (897 atoms): 87 s on one H100.", "dielectric-dependent r²SCAN hybrid single point of the host alone in the dipole's cell, with a search for lower electronic states, in our DFT code (896 atoms): 86 s on one H100.", "r²SCAN relaxation of the host alone in the perfect supercell, with a search for lower electronic states, in our DFT code (896 atoms): 455 s on 32 vCPUs (AMD EPYC).", "r²SCAN relaxation of the defect in the perfect supercell, with a search for lower electronic states, in our DFT code, 6 runs (897 atoms): 31 to 66 s each on one H100.", "HSE06 single point of the defect in the perfect supercell, with a search for lower electronic states, in our DFT code (897 atoms): 63 s on one H100.", "HSE06 single point of the host alone in the perfect supercell, with a search for lower electronic states, in our DFT code (896 atoms): 61 s on one H200.", "dielectric-dependent r²SCAN hybrid single point of the defect in the perfect supercell, with a search for lower electronic states, in our DFT code (897 atoms): 86 s on one H100.", "dielectric-dependent r²SCAN hybrid single point of the host alone in the perfect supercell, with a search for lower electronic states, in our DFT code (896 atoms): 88 s on one H100."]}